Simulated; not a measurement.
{"formula": "La8Co3Pd2", "space_group": "C2/m", "property": "magnetic ground state among collinear orders", "method": {"name": "r²SCAN", "program": "dft", "known_error": "On metals of V to Ni other than oxides and halides in our tests, it told rightly whether a magnet has a net moment or is an antiferromagnet in 82 of 96, made strong magnets' net moments 14% too large on average, and gave moments to 13 of 22 that have no magnetic order. Its competing phases and elements may have used any of our builds. Put on one zero, their energies agreed within 0.13 meV per atom in nine of ten, but about one magnetic run in fifty ended in another state."}, "notes": ["r²SCAN puts the magnetic metals Cr, Fe and Co too low in energy beside many of their compounds, so one that has been made can seem unstable, most of all where that element is among its competing phases."], "values": {"magnetic_order": "none", "kind_of_order_is_decided_in_this_method": true, "net_moment_μB_per_formula_unit": 0.0}, "structure": {"cell": {"a": 13.381, "b": 8.395, "c": 6.968, "beta": 91.17}, "sites": [["La", "4i", 0.1091, 0, 0.3249], ["La", "4i", 0.3888, 0, 0.6402], ["La", "8j", 0.1193, 0.2377, 0.83], ["Co", "2a", 0, 0, 0], ["Co", "4h", 0, 0.2608, 0.5], ["Pd", "4i", 0.2608, 0, 0.9972]], "relaxed_in": "r²SCAN", "starting_structure": "a calculated one from the Alexandria database"}, "ground_state": {"method": "r²SCAN", "program": "dft", "energy_above_hull_meV_per_atom": 122}, "notes_on_the_results": {"notes": ["No lower state came from starting with parallel or opposed spins."]}}